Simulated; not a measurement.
{"formula": "Co2AsP", "space_group": "P2_1/m", "property": "orbital make-up of the electronic states", "method": {"name": "r²SCAN, with Löwdin's projections of the states", "program": "our DFT code", "known_error": "In our tests on 61 crystals, our DFT code and VASP agreed within 0.05 eV on a centre and 1 point on a share nine times in ten, but another choice of orbitals often changes a share by 10 to 60% of itself, and typically moves a centre by 0.1 eV, or by 0.3 for an early metal's d and 0.7 for a metal's p."}, "notes": ["Our DFT code projects the states on free atoms' orbitals, made orthogonal by Löwdin's method, and our own script averages over energy, so counts and shares are approximate.", "A shell's centre is the mean energy of the middle 80% of its filled states, over all its element's atoms, and its marks are the means around their 10% and 90% points. Its count includes its share of the bonds, so a formally empty shell has one too.", "Energies are from the Fermi level, and states are counted down to −12 eV, or −17 for As 4s, As 4p and P 3p. A shell may have gaps between its marks, so its centre is a mean and needn't be a level. Weight in a distant band can pull a mark far out, and the centre too.", "Densities of states are of both spins, and are converged to about 5%, except beside narrow peaks and in dips. Those at the Fermi level are averaged over about 0.1 eV, so beside a steep edge they take in its tail.", "The rest of the states lies in shells that aren't named, such as most elements' outer s, or in no orbital, as between the atoms. Most metals' empty p shells aren't projected on, so their neighbours' counts and shares take in part of that weight.", "The remaining notes are on the crystal's structure and ground state.", "r²SCAN puts the magnetic metals Cr, Fe and Co too low in energy beside many of their compounds, so one that has been made can seem unstable, most of all where that element is among its competing phases.", "r²SCAN can give a metal moments that are too large, or that the real one lacks, and can choose the wrong order."], "values": {"filled_shells": {"Co 3d": {"electrons_per_atom": 8.0, "centre_eV": -2.42, "lower_mark_eV": -4.9, "upper_mark_eV": -0.9}, "As 4s": {"electrons_per_atom": 1.7, "centre_eV": -12.24, "lower_mark_eV": -14.5, "upper_mark_eV": -7.2}, "As 4p": {"electrons_per_atom": 3.5, "centre_eV": -4.95, "lower_mark_eV": -8.4, "upper_mark_eV": -2.2}, "P 3p": {"electrons_per_atom": 3.6, "centre_eV": -5.26, "lower_mark_eV": -8.2, "upper_mark_eV": -2.6}}, "states_at_the_fermi_level_per_eV_per_atom": 0.31, "mean_states_per_eV_per_atom_in_ranges_from_the_fermi_level": {"−1.5 to 0 eV": 0.83, "−0.3 to 0 eV": 0.35, "0 to 0.3 eV": 0.33, "0 to 1.5 eV": 0.54}, "shares_at_the_fermi_level_percent": {"Co 3d": 65, "As 4p": 14, "P 3p": 12, "As 4s": 3, "the rest": 6}, "states_at_the_fermi_level_per_eV_per_atom_of_its_element": {"Co 3d": 0.4, "As 4s": 0.036, "As 4p": 0.18, "P 3p": 0.15}}, "structure": {"cell": {"a": 5.1, "b": 3.355, "c": 5.745, "beta": 90.14}, "sites": [["Co", "2e", 0.0014, 0.25, 0.3126], ["Co", "2e", 0.4942, 0.25, 0.2245], ["As", "2e", 0.2022, 0.25, 0.9137], ["P", "2e", 0.6994, 0.25, 0.5801]], "relaxed_in": "r²SCAN", "starting_structure": "a calculated one from the Open Quantum Materials Database"}, "ground_state": {"method": "r²SCAN", "program": "our DFT code", "energy_above_hull_meV_per_atom": 63, "magnetic_order": "ferromagnetic"}, "notes_on_the_results": {"notes": ["Within 1.5 eV of the Fermi level the density of states, per eV and atom and averaged over about 0.1 eV, is highest (1.60) at −1.35 eV. It stays above half of that from −2.63 to −0.88 eV, which reaches beyond those 1.5 eV. Within 1.5 eV of the Fermi level it is lowest (0.31) at the Fermi level."]}, "run_times": {"this_property": ["Our DFT code, r²SCAN single point with density of states (8 atoms, 462 k-points, 3,120-point k-mesh for the density of states, spin-polarised): 67 s on 16 vCPUs (AMD EPYC)."]}}